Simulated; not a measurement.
{"formula": "C17H16HgO2S2", "space_group": "P2_1", "property": "relaxed structure and formation energy", "method": {"name": "r²SCAN+rVV10", "program": "dft", "known_error": "On molecular and organic crystals with hydrogen in our tests, none with a Hubbard U, it put 14 formation energies 0.1 eV per atom below their measured enthalpies, and made volumes 5% too small, on average. Its competing phases and elements may have used any of our builds. Put on one zero, their energies agreed within 0.13 meV per atom in nine of ten, but about one magnetic run in fifty ended in another state."}, "notes": ["The values with spin–orbit coupling rest on a further run, with no atom moved. All the others leave it out.", "The hull is built from a list of measured and predicted phases of these elements, in the same method. Most of those were relaxed by a learned potential and then loosely by DFT, which in a few left the potential's cell as it was.", "The formation energy leaves out zero-point energy, which matters with so much hydrogen.", "The cohesive energy is relative to free atoms, and not to free molecules.", "An organic compound can lie far above the hull and still keep, since its bonds change only over high barriers.", "The groups are judged by their atoms' distances, and leave out bonds to metals.", "A label such as H1 counts that element's sites, in the structure's order.", "Our list of phases has no other structure of this formula, so none was compared.", "In a crystal of molecules, the gap in r²SCAN+rVV10 was typically 35 to 45% narrower than by G₀W₀ in our tests."], "values": {"formation_energy_eV_per_atom": -0.071, "energy_above_hull_meV_per_atom": 212, "cohesive_energy_eV_per_atom": 4.84, "band_gap_eV": 2.29, "gap_is_direct": false, "least_direct_gap_eV": 2.3, "density_g_per_cm3": 2.23, "volume_Å3_per_atom": 10.15, "magnetic_order": "none", "formation_energy_with_spin_orbit_eV_per_atom": -0.072, "band_gap_with_spin_orbit_eV": 2.27, "least_direct_gap_with_spin_orbit_eV": 2.29, "covalent_groups_of_non_metals_per_formula_unit": {"C6H5": 1, "C11H11O2S2": 1}, "dimensions_of_bonding": 0, "is_polar": true, "nearest_neighbours_Å": {"H–C": 1.08, "C–O": 1.25, "C–C": 1.38, "C–S": 1.73, "Hg–C": 2.07}, "neighbours": {"Hg": "1 C at 2.07 Å, 1 S at 2.41 Å and 1 O at 2.64 Å [HgCSO, flat, with angles of 78, 100 and 176°; 1 more O at 3.15 Å]", "H1, H2, H3, H4, H5, H6, H7, H8, H9, H10, H11, H12, H13, H14, H15 and H16": "1 C at 1.08 to 1.09 Å", "C1, C3, C4, C5, C6, C7, C10, C12, C15 and C16": "1 H at 1.08 to 1.09 Å and 2 C at 1.38 to 1.44 Å (C–C–C 119 to 129°)", "C2": "2 C at 1.40 Å (119° apart) and 1 Hg at 2.07 Å", "C8 and C14": "1 O at 1.25 to 1.35 Å and 2 C at 1.40 to 1.49 Å", "C9": "1 C at 1.38 Å and 2 S at 1.73 and 1.76 Å", "C11": "3 C (2 at 1.40 and 1 at 1.49 Å)", "C13": "3 H at 1.09 Å and 1 S at 1.80 Å", "C17": "3 H at 1.09 Å and 1 O at 1.43 Å", "O1": "1 C at 1.25 Å and 1 Hg at 2.64 Å (C–O–Hg 117°)", "O2": "2 C at 1.35 and 1.43 Å (117° apart)", "S1": "1 C at 1.73 Å and 1 Hg at 2.41 Å (C–S–Hg 104°)", "S2": "2 C at 1.76 and 1.80 Å (106° apart)"}, "lowest_mixture_of_other_formulas": [{"formula": "CH4", "space_group": "I-43m", "share_of_atoms": 0.395, "formation_energy_eV_per_atom": -0.258, "structure_is_from": "the Materials Project"}, {"formula": "C", "share_of_atoms": 0.368}, {"formula": "H2O", "space_group": "R-3", "share_of_atoms": 0.158, "formation_energy_eV_per_atom": -1.067, "structure_is_from": "the Materials Project"}, {"formula": "HgS", "space_group": "P3_221", "share_of_atoms": 0.053, "formation_energy_eV_per_atom": -0.242, "structure_is_from": "the Materials Project"}, {"formula": "S", "share_of_atoms": 0.026}], "energy_above_that_mixture_meV_per_atom": 212}, "structure": {"cell": {"a": 11.492, "b": 5.239, "c": 12.836, "beta": 93.74}, "sites": [["Hg", "2a", 0.0108, 0.0083, 0.1292], ["H", "2a", -0.0139, 0.1784, 0.6742], ["H", "2a", 0.0778, 0.1835, 0.5061], ["H", "2a", 0.1271, 0.2823, 0.2975], ["H", "2a", 0.1749, 0.8568, 0.7687], ["H", "2a", 0.2222, 0.5195, 0.4698], ["H", "2a", 0.2118, 0.9251, 0.4037], ["H", "2a", 0.2629, 0.4275, 0.9353], ["H", "2a", 0.2687, 0.8578, 0.6009], ["H", "2a", 0.275, 0.2544, 0.817], ["H", "2a", 0.3894, 0.7308, 0.1212], ["H", "2a", 0.3966, 0.4309, 0.8736], ["H", "2a", 0.403, 0.3569, 0.5609], ["H", "2a", 0.4597, 0.4112, 0.1738], ["H", "2a", 0.4463, 0.0303, 0.552], ["H", "2a", 0.435, 0.1732, 0.6765], ["H", "2a", 0.4543, 0.5783, 0.7156], ["C", "2a", 0.0477, 0.3285, 0.6585], ["C", "2a", 0.0745, 0.5168, 0.7334], ["C", "2a", 0.1002, 0.3302, 0.5636], ["C", "2a", 0.1544, 0.7072, 0.7119], ["C", "2a", 0.1804, 0.5196, 0.5431], ["C", "2a", 0.2073, 0.7079, 0.6173], ["C", "2a", 0.2181, 0.2323, 0.2934], ["C", "2a", 0.2256, 0.5652, 0.1569], ["C", "2a", 0.2617, 0.9138, 0.0262], ["C", "2a", 0.2651, 0.0346, 0.3533], ["C", "2a", 0.2856, 0.3719, 0.2261], ["C", "2a", 0.2962, 0.7401, 0.1024], ["C", "2a", 0.3209, 0.315, 0.8897], ["C", "2a", 0.383, 0.9723, 0.3486], ["C", "2a", 0.4039, 0.312, 0.2252], ["C", "2a", 0.4534, 0.1172, 0.2865], ["C", "2a", 0.4581, 0.206, 0.5963], ["O", "2a", 0.1166, 0.5628, 0.1485], ["O", "2a", 0.4215, 0.77, 0.4066], ["S", "2a", 0.1232, 0.9984, 0.9773], ["S", "2a", 0.3795, 0.0498, 0.9651]], "relaxed_in": "r²SCAN+rVV10", "before_relaxation": {"source": "a measured one from the Crystallography Open Database", "space_group": "P2_1", "cell": {"a": 11.741, "b": 5.4, "c": 13.192, "beta": 93.74}, "sites": [["Hg", "2a", 0.0135, 0, 0.1314], ["H", "2a", 0.004, 0.205, 0.6765], ["H", "2a", 0.0815, 0.2433, 0.5153], ["H", "2a", 0.1471, 0.2889, 0.3063], ["H", "2a", 0.171, 0.8151, 0.7666], ["H", "2a", 0.2174, 0.5476, 0.497], ["H", "2a", 0.2302, 0.976, 0.4009], ["H", "2a", 0.2522, 0.3316, 0.9241], ["H", "2a", 0.2562, 0.8335, 0.6211], ["H", "2a", 0.3022, 0.2355, 0.824], ["H", "2a", 0.3679, 0.6998, 0.1074], ["H", "2a", 0.3779, 0.3971, 0.9007], ["H", "2a", 0.4131, 0.3607, 0.5876], ["H", "2a", 0.4382, 0.3792, 0.1675], ["H", "2a", 0.444, 0.0876, 0.5598], ["H", "2a", 0.4523, 0.1732, 0.6736], ["H", "2a", 0.4768, 0.567, 0.7321], ["C", "2a", 0.051, 0.3383, 0.662], ["C", "2a", 0.0725, 0.5273, 0.7353], ["C", "2a", 0.101, 0.3533, 0.568], ["C", "2a", 0.152, 0.6983, 0.7166], ["C", "2a", 0.18, 0.5393, 0.5567], ["C", "2a", 0.203, 0.7093, 0.631], ["C", "2a", 0.222, 0.2443, 0.2969], ["C", "2a", 0.2227, 0.5593, 0.1588], ["C", "2a", 0.254, 0.8893, 0.0278], ["C", "2a", 0.272, 0.0573, 0.3535], ["C", "2a", 0.283, 0.3673, 0.2247], ["C", "2a", 0.2892, 0.7183, 0.0974], ["C", "2a", 0.32, 0.2723, 0.8945], ["C", "2a", 0.3819, 0.9893, 0.3416], ["C", "2a", 0.396, 0.2983, 0.2147], ["C", "2a", 0.447, 0.1103, 0.2739], ["C", "2a", 0.462, 0.2233, 0.605], ["O", "2a", 0.1162, 0.5673, 0.1554], ["O", "2a", 0.4222, 0.7953, 0.4041], ["S", "2a", 0.1188, 0.9883, 0.9836], ["S", "2a", 0.3686, 0.0003, 0.9587]]}}, "measured": ["Measured at an unlisted temperature: a = 11.741 Å, b = 5.400 Å, c = 13.192 Å and β = 93.74° (Rajput et al., Dalton transactions, 2015; COD 7034010). The relaxed volume is 7.6% smaller. In the measured cell, the relaxed fractional coordinates put every atom but H within 0.30 Å of its measured place, and every H within 0.55 Å. A measured place of H is often rough, above all where it was found with X-rays, which hardly see H and put it too near the atom that it is bonded to. One C atom's 2 nearest C in the measured crystal lie at a mean of 1.37 Å, and in the relaxed one the same atoms lie at a mean of 1.40 Å. Either the calculation or the measurement may be at fault, since published coordinates are often much less sure than the cell."], "notes_on_the_results": {"notes": ["DFT reaches this structure both by itself and after a learned potential has taken the relaxation's first steps. No distortion of lower symmetry was looked for, except any that an order of spins or orbitals brings, so the crystal may be unstable against one.", "Its volume ends 8% smaller than in the measured structure from which it began. The calculation leaves out thermal and zero-point expansion.", "The strongest bonds, judged by their lengths, form separate HgH₁₆C₁₇O₂S₂ groups, and the shortest contact between those is H–H at 2.29 Å. Between atoms other than H it is O–S at 3.12 Å.", "The formation energy is relative to solid Hg, H₂ molecules, graphite, O₂ molecules and orthorhombic S₈.", "No moments survive from a start with parallel spins.", "The band gap is indirect, from a point near k = (0.49, 0.29, −0.46) to Γ. The least direct gap lies at Γ. Here k is in the reciprocal axes of the conventional cell."]}, "run_times": {"relaxation_and_ground_state": ["The learned potential PET-MAD, first guess at the structure, which DFT may not use (76 atoms): 64 s on 4 vCPUs (AMD EPYC).", "r²SCAN+rVV10 single point, 3 runs (76 atoms): from 12 s (8 k-points) to 15 s (12 k-points, spin-polarised) on 16 vCPUs, summing to 42 s.", "r²SCAN+rVV10 relaxation, 3 runs (76 atoms): from 36 s (12 k-points, 15 steps) to 2.1 min (60 k-points, 2 steps) on 16 vCPUs, summing to 3.7 min.", "r²SCAN+rVV10 single point with band energies, 3 runs (76 atoms, 12 k-points): from 54 s (bands at 15 k-points) to 63 s (bands at 42 k-points) on 16 vCPUs (Intel Xeon), summing to 3.0 min.", "r²SCAN+rVV10+SOC single point with band energies (76 atoms, 8 k-points, bands at 10 k-points): 60 s on 16 vCPUs (Intel Xeon).", "Together these used 2.3 vCPU-hours."]}}